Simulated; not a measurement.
{"formula": "Ce2Rh2Ga", "space_group": "C2/c", "property": "a calculation that gave no result", "of": {"calculation": "magnetocrystalline anisotropy", "settings": {"functional": "r2SCAN", "self-consistent": false}}, "method": {"name": "magnetocrystalline anisotropy, for the crystal as relaxed in r²SCAN", "program": "dft"}, "notes": ["The remaining notes are on the crystal's structure and ground state.", "r²SCAN leaves the 4f electron of trivalent Ce at the Fermi level, which can make an insulator a metal. A partly filled 4f shell has several states in r²SCAN, and a calculation can end in one that is up to 0.1 eV per atom above the lowest.", "r²SCAN can give a metal moments that are too large, or that the real one lacks, and can choose the wrong order."], "caution": "The crystal's structure or ground state is in some doubt; see the notes after the results.", "structure": {"cell": {"a": 10.109, "b": 5.401, "c": 7.979, "beta": 106.43}, "sites": [["Ce", "8f", 0.1464, 0.1639, 0.1467], ["Rh", "8f", 0.1309, 0.3627, 0.5149], ["Ga", "4e", 0, 0.6487, 0.25]], "relaxed_in": "r²SCAN", "starting_structure": "a calculated one from the Open Quantum Materials Database"}, "ground_state": {"method": "r²SCAN", "program": "dft", "energy_above_hull_meV_per_atom": 23, "magnetic_order": "ferromagnetic", "kind_of_order_is_decided_in_this_method": false}, "notes_on_the_results": {"notes": ["The anisotropy is not settled, since the spins' response to spin–orbit coupling could not be solved.", "The remaining notes are on the crystal's structure and ground state.", "The magnetic order is undecided, since the lowest states are too close to rank with confidence."]}, "run_times": {"this_calculation": ["r²SCAN single point with force-theorem magnetic anisotropy, stopped by an error (10 atoms, 192 k-points, spin-polarised): 2.5 min on 16 vCPUs (AMD EPYC)."]}}